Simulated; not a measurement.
{"formula": "Ta7Nb2", "space_group": "P-3m1", "property": "surface energy and work function", "of": {"face": "(1 0 -1 0)", "termination": "Ta2Nb, with 3 Ta at 1.35 Å beneath it as cut"}, "method": {"name": "r²SCAN on a slab", "program": "dft", "known_error": "In our r²SCAN tests, work functions were 0.2 eV too low on average and up to 0.7 (37 faces of 16 crystals), and five elements' mean surface energies within 21% of measurement; compounds' are untested."}, "notes": ["The surface stress is rough: in our test on one face of a metal, it went from 0.8 to 1.9 N/m with the mesh and the thickness.", "The cut breaks 30.0 Ta–Nb (2.85 to 3.35 Å) and 30.0 Ta–Ta (2.84 to 3.33 Å) bonds per nm², for the two new faces together.", "The slab is bare and stoichiometric. A learned potential (PET-OMat) chose its cut and starting positions, from which r²SCAN relaxed it. A reconstruction may have been missed, and no other thickness was tried.", "The values leave out spin–orbit coupling."], "values": {"surface_energy_J_per_m2": 2.8, "work_function_eV": 3.9, "tensile_surface_stress_averaged_over_directions_N_per_m": 2.0, "outer_atoms_move_out_from_slab_middle_A": {"Ta": {"least": -0.28, "greatest": -0.16}, "Nb": -0.18}}, "structure": {"cell": {"a": 4.681, "c": 8.559}, "sites": [["Ta", "1a", 0, 0, 0], ["Ta", "2c", 0, 0, 0.3338], ["Ta", "2d", "1/3", "2/3", 0.1137], ["Ta", "2d", "1/3", "2/3", 0.4494], ["Nb", "2d", "1/3", "2/3", 0.781]], "relaxed_in": "r²SCAN", "starting_structure": "a guess, made by putting other elements into another crystal's structure, and relaxing or resizing it with learned potentials", "slab": {"atoms": 27, "thickness_A": 12.2, "surface_cell": {"a": 4.68, "b": 8.56, "gamma": 90.0}}}, "ground_state": {"method": "r²SCAN", "program": "dft", "energy_above_hull_meV_per_atom": 9, "magnetic_order": "none"}, "run_times": {"this_property": ["The learned potential PET-OMat, first guess at the structure, which DFT may not use (9 atoms): 7 s on 4 vCPUs (AMD EPYC).", "The learned potential PET-OMat, screening and relaxations of candidate slabs, 3 runs (at most 112 atoms): from 30 s (1 face) to 2.2 min (15 faces) on 16 vCPUs (Intel Xeon), summing to 3.5 min.", "r²SCAN relaxation in a fixed cell, 4 runs (cell with vacuum): from 13 s (18 atoms, 64 k-points, 6 steps) to 2.0 min (36 atoms, 40 k-points, 6 steps) on 16 vCPUs, summing to 4.0 min.", "r²SCAN single point, 8 runs: from 8 s (9 atoms, 1,152 k-points) to 45 s (36 atoms, 84 k-points, cell with vacuum) on 16 vCPUs, summing to 3.5 min.", "Together these used 2.9 vCPU-hours.", "These runs were for 4 cuts of its faces together."]}}